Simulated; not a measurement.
{"step": "H in the O vacancy → the vacancy + H on a nearby anion, in a cell of charge +1", "site": "a vacancy of O", "place": "2.1 Å into the amorphous InGaZnO₄ from interface 2, amorphous InGaZnO₄ over amorphous SiO₂", "stack": "amorphous SiO₂ on amorphous InGaZnO₄ (model 2)", "series": ["the reactions of one O vacancy (at O68, a vacancy of O) in a stack of amorphous SiO₂ on amorphous InGaZnO₄ (model 2), by the reagent", "the step H in the O vacancy → the vacancy + H on a nearby anion, in a cell of charge +1, at the O vacancy of amorphous InGaZnO₄ in a stack of amorphous SiO₂ on amorphous InGaZnO₄ (model 2), by its depth at interface 2, amorphous InGaZnO₄ over amorphous SiO₂"], "model": "The clean cell has 245 atoms and is 11.0 × 11.0 Å in the plane. It repeats 14 Å of amorphous InGaZnO₄ and 13 Å of amorphous SiO₂, with no vacuum. The periodic stack has 14 Å of amorphous InGaZnO₄ and 13 Å of amorphous SiO₂, with two abrupt interfaces and no hydrogen. Both glasses were melted and quenched together, with walls to keep their cations from mixing, on the learned potential NEP89, and then annealed on the learned potential PET-MAD, while a restraint kept the layers from polarising along the normal. This one was chosen from 8 that r²SCAN relaxed, by their energies, gaps, built-in fields and odd coordinations. r²SCAN aged it by keeping whichever of 280 local disturbances lowered it, and relaxed its atoms and its period at a fixed area. It is one model of many possible local structures.", "method": "Plane-wave PAW DFT in our DFT code, with waves that fade out about a cutoff of 510 eV and end at 561, the one k-point (¼, ¼, ¼) and 0.01 eV of Gaussian smearing. A model of springs sketched routes for this step, with its possible partners and the sides from which they meet. A learned potential followed those, and proposed 4 routes. The meta-GGA r²SCAN took a single point at each one's top, and relaxed the ends of the lowest 3, with all atoms free in a fixed lattice. It ran a climbing-image nudged elastic band of five inner images on 1 of them. The screened hybrid HSE06 then relaxed that route's ends and band again. The values in the double range-separated hybrid HISS are single points on HSE06's structures. A charge's periodic images are removed by this study's own solution of Komsa and Pasquarello's model for layered dielectrics. A band edge is the bulk's in the same functional, lined up by the potential in its layer. Every functional's start, top and end were solved with a search for lower electronic states. This is one step at one site of one model, and another mechanism can be lower. The energies have no vibrations, tunnelling or temperature.", "known_errors": "Against 10 measured activation energies of H₂'s reaction with dangling bonds and of the H's loss, with zero-point terms, HSE06 was 0.35 eV off on average (16% of their size). That missed our marks, but beat predicting no change between like cases. The others' mean misses were: HISS 0.36 eV (17%), r²SCAN 0.39 eV (18%). At the Si and Ge of a channel, its barriers counted from H₂ in the gas were on average 0.33 eV too low (21%), and its energies to free an H atom 0.48 eV too high (18%). Some of the measured barriers count from H₂ dissolved in the oxide, which could move that first error by 0.1 eV (6%) either way. Those are all in Si, SiGe, SiC or SiO₂, and no other material's, passivant's or step's energy was checked. In 162 cases drawn at random, a wider search from another seed found a top over 0.1 eV lower in r²SCAN for 11, by up to 1.05 eV (65% of its barrier). In 124 cases, VASP's r²SCAN barrier on the same structures differed by 0.01 eV on average (0.9%).", "notes": ["In HSE06 and r²SCAN the program warned that an end may lie above its minimum, which would make the barrier from it too low.", "In HSE06 and r²SCAN an atom over 5 Å away moves by over 0.4 Å between the ends, so the energies may include a change in the stack itself.", "In HSE06 the path dips at least 0.11 eV under its start on that side of the top, so the barrier from that dip is higher.", "In r²SCAN another route's start, with the reactants placed otherwise, lies 0.19 eV under this one's, so the barrier from there is that much higher.", "The two paths differ in whether Ga9–O103, In22–O92, In35–O227, In39–O101, Zn42–O137, Zn50–O135, Zn54–O209, Ga2–O133, In31–In39, In35–O69, Zn42–O101 and Zn47–O103 change, so some of the functionals' spread may come from that.", "HSE06's end relaxed to another structure than r²SCAN's, with an atom over 0.7 Å away, so their reaction energies and the barriers from there can't be compared."], "conventions": "The reaction energy is the end's less the start's. Each is this route's own local minimum, with the reactants or the products side by side, and their lowest form can lie well under it. Atoms keep their numbers in the clean stack, but for added ones and the site's own H, which follow those, and z runs across the layers. Each near atom is given in one periodic image, so a bond may cross the cell's edge. An IAO charge is an atom's charge in our DFT code's intrinsic atomic orbitals. This thin cell's gap is wider than the bulk's, so it can hold a carrier on atoms that it would leave in a thick layer.", "bonds_in_HSE06": {"broken": ["Ga2–H246", "Ga9–O103", "In22–O92", "In31–O227", "In35–O227", "In39–O101", "Zn42–O137", "Zn50–O135", "Zn54–O209"], "formed": ["Ga2–O133", "In31–In39", "In35–O69", "Zn42–O101", "Zn47–O103", "O227–H246"]}, "barrier_eV": {"HSE06": 0.95, "HISS": 1.11, "r²SCAN": 1.02}, "reverse_barrier_eV": {"HSE06": 1.66, "HISS": 1.79, "r²SCAN": 0.63}, "reaction_energy_eV": {"HSE06": -0.71, "HISS": -0.68, "r²SCAN": 0.39}, "agreement_of_the_functionals": "The hybrids' path and the others' join different structures, so their values can't be compared.", "paths": {"HSE06": {"distance_along_it_angstrom": [0.0, 1.69, 3.32, 4.81, 6.07, 7.92, 9.3], "uncorrected_energy_eV": [0.0, -0.11, 1.02, 0.23, 0.17, -0.45, -0.65], "lengths_angstrom": {"Ga2–O133": [3.15, 1.98, 1.97, 1.99, 2.0, 2.01, 2.22], "Ga2–H246": [1.79, 2.93, 3.22, 3.89, 4.03, 4.12, 4.08], "Ga9–O103": [2.04, 2.07, 2.07, 2.14, 2.52, 2.63, 2.73], "In22–O92": [2.42, 2.48, 2.5, 2.57, 2.68, 2.86, 2.99], "In31–In39": [3.65, 3.38, 3.46, 3.04, 2.92, 2.85, 2.82], "In31–O227": [2.41, 3.11, 3.16, 3.3, 3.36, 3.65, 3.81], "In35–O69": [2.9, 3.02, 2.93, 2.73, 2.5, 2.42, 2.31], "In35–O227": [2.32, 2.12, 2.15, 2.44, 2.8, 2.91, 3.12], "In39–O101": [2.22, 2.24, 2.21, 2.24, 2.35, 3.17, 3.47], "Zn42–O101": [3.43, 3.29, 3.32, 3.28, 2.94, 2.03, 1.99], "Zn42–O137": [2.04, 2.03, 2.03, 2.04, 2.08, 2.39, 2.56], "Zn47–O103": [3.3, 3.06, 3.05, 2.72, 2.13, 2.01, 1.97], "Zn50–O135": [2.23, 2.33, 2.39, 2.36, 2.48, 2.5, 2.58], "Zn53–H246": [2.55, 2.54, 2.1, 2.45, 2.49, 2.5, 2.49], "Zn54–O209": [2.13, 2.09, 2.08, 2.17, 2.28, 2.36, 2.52], "O227–H246": [2.46, 2.75, 1.41, 0.97, 0.97, 0.97, 0.96]}}, "r²SCAN": {"distance_along_it_angstrom": [0.0, 1.03, 2.0, 2.85, 3.81, 5.06, 6.11], "uncorrected_energy_eV": [0.0, 0.07, -0.01, 0.19, 1.07, 0.4, 0.39], "lengths_angstrom": {"Ga2–H246": [1.75, 2.49, 2.9, 2.98, 3.2, 3.76, 3.71], "In31–O227": [2.37, 2.72, 2.94, 3.29, 3.16, 3.28, 3.24], "Zn53–H246": [2.53, 2.53, 2.51, 2.16, 2.08, 2.41, 2.5], "O227–H246": [2.45, 2.61, 2.69, 2.37, 1.42, 0.97, 0.97]}}}, "hydrogen's_vibrations_in_r²SCAN": {"moving_atoms_with_all_others_held": ["H246"], "harmonic_modes_per_cm": {"start": [761, 901, 1251], "top": ["1132i", 906, 1034], "end": [643, 880, 3518]}, "zero_point_energy_to_add_eV": {"barrier": {"H": -0.06, "D": -0.043}, "reverse_barrier": {"H": -0.192, "D": -0.136}, "reaction_energy": {"H": 0.132, "D": 0.093}}}, "rates": {"about": "Estimates as (kT/h) exp(−barrier/kT), with any zero-point term above, and with no entropy or tunnelling. They are for atoms that already lie as at that end, so the supply of a reactant isn't in them. A barrier under 0.15 eV has none, nor has a path with no top between its ends, or an end that is held or that lies over a dip. The isotope ratio is from the harmonic partition functions of the modes above. An error of 0.1 eV is a factor of 18 at 125 °C, and of 6 at 400 °C.", "forward at 125 °C": {"log10_per_second": {"r²SCAN": 0.8}, "rate_over_that_with_D_for_every_moving_H": 1.8}, "forward at 400 °C": {"log10_per_second": {"r²SCAN": 6.0}, "rate_over_that_with_D_for_every_moving_H": 1.6}, "reverse at 125 °C": {"log10_per_second": {"HSE06": -5.7, "HISS": -7.3, "r²SCAN": 7.4}, "rate_over_that_with_D_for_every_moving_H": 5.5}, "reverse at 400 °C": {"log10_per_second": {"HSE06": 2.2, "HISS": 1.2, "r²SCAN": 9.9}, "rate_over_that_with_D_for_every_moving_H": 2.8}}, "electrons_in_HSE06": {"gap of amorphous InGaZnO₄, eV": 2.62, "start": {"iao_charges": {"H246": -0.24, "Ga2": 0.95, "Zn53": 1.52, "In31": 1.2, "In39": 1.21, "O227": -0.96}}, "top": {"iao_charges": {"H246": 0.03, "Ga2": 1.05, "Zn53": 1.52, "In31": 0.81, "In39": 1.2, "O227": -0.92}, "localised orbitals over the valence edge of amorphous InGaZnO₄": [{"eV": 1.46, "spin": "both", "filling": 1.0, "largest_shares": {"H246": 0.25, "O227": 0.22, "In31": 0.15, "O124": 0.06}}]}, "end": {"iao_charges": {"H246": 0.38, "Ga2": 1.07, "Zn53": 1.52, "In31": 0.88, "In39": 0.83, "O227": -0.91}, "localised orbitals over the valence edge of amorphous InGaZnO₄": [{"eV": 1.06, "spin": "both", "filling": 1.0, "largest_shares": {"In39": 0.24, "In31": 0.22, "O236": 0.11, "O101": 0.08}}]}}, "ends_in_HSE06": {"start": [{"atom": "H246", "bonds_angstrom": {"Ga2": 1.792}}, {"atom": "Ga2", "bonds_angstrom": {"H246": 1.792, "O73": 1.795, "O225": 1.995, "O84": 2.041, "O231": 2.051}}, {"atom": "Zn53", "bonds_angstrom": {"O135": 1.949, "O227": 1.977, "O92": 2.085, "O139": 2.098}, "bond_angles_degrees": [90.6, 91.0, 92.8, 110.1, 117.1, 144.7]}, {"atom": "In31", "bonds_angstrom": {"O100": 2.039, "O217": 2.096, "O124": 2.149, "O101": 2.263, "O227": 2.413}}, {"atom": "In39", "bonds_angstrom": {"O70": 2.055, "O236": 2.088, "O231": 2.214, "O101": 2.225, "O84": 2.241}}, {"atom": "O227", "bonds_angstrom": {"Zn53": 1.977, "In22": 2.215, "In35": 2.321, "In31": 2.413}, "bond_angles_degrees": [93.2, 95.2, 97.2, 113.2, 122.9, 137.3]}], "end": [{"atom": "H246", "bonds_angstrom": {"O227": 0.964}}, {"atom": "Ga2", "bonds_angstrom": {"O73": 1.779, "O231": 1.944, "O225": 1.995, "O84": 2.128, "O133": 2.224}}, {"atom": "Zn53", "bonds_angstrom": {"O227": 1.957, "O92": 1.972, "O135": 1.978, "O139": 2.023}, "bond_angles_degrees": [92.0, 96.3, 100.0, 105.6, 111.9, 143.7]}, {"atom": "In31", "bonds_angstrom": {"O100": 2.017, "O101": 2.186, "O217": 2.191, "O124": 2.333, "In39": 2.825}}, {"atom": "In39", "bonds_angstrom": {"O70": 2.081, "O236": 2.164, "O231": 2.253, "O84": 2.29, "In31": 2.825}}, {"atom": "O227", "bonds_angstrom": {"H246": 0.964, "Zn53": 1.957, "In22": 2.161}, "bond_angles_degrees": [100.5, 109.9, 112.8]}]}, "near_atoms_in_HSE06_angstrom": {"start": {"H246": [-0.36, -1.15, 0.88], "O227": [0.53, 0.93, -0.09], "In31": [-0.85, -0.71, -1.21], "Zn53": [1.99, -0.34, 0.33], "O217": [-2.51, 0.38, -0.51], "O198": [-1.1, 1.66, -2.19], "O124": [0.96, -1.65, -1.86], "In35": [-0.69, 2.56, 1.01], "O225": [-1.7, 1.06, 2.18], "Ga2": [-0.62, -0.57, 2.55], "In22": [1.76, 2.41, -1.19], "Si141": [-2.5, 1.73, -1.41], "O92": [3.14, 0.43, -1.23], "O139": [2.47, -2.35, 0.66], "Zn43": [1.3, -3.21, -0.71], "O101": [-1.98, -2.6, -0.68], "O73": [0.8, 0.24, 3.31], "O231": [-2.44, -1.49, 2.38], "O135": [3.28, 0.22, 1.68], "In39": [-1.43, -3.2, 1.4], "O84": [-0.07, -2.48, 3.02], "O209": [0.49, 3.84, -0.24], "O206": [1.1, 2.51, -3.12], "O236": [0.14, -4.24, 0.49], "O81": [3.15, 2.58, 0.55], "In26": [1.91, -2.89, 2.61], "Zn50": [4.57, 1.06, 0.07], "O133": [-2.6, 0.17, 4.89], "O69": [-2.94, 3.6, 2.53], "Zn54": [1.24, 5.16, 1.25], "Zn47": [-3.37, 4.6, -0.17], "Zn42": [-0.29, 5.43, -1.01], "O137": [-2.28, -5.13, -1.05], "Ga9": [4.24, 3.97, -0.11], "O103": [5.26, 2.5, -1.1]}, "top, those over 0.1 Å from the start": {"H246": [0.0, 0.0, 0.0], "O227": [0.72, 1.18, 0.25], "In31": [-0.99, -1.0, -1.28], "O217": [-2.71, 0.26, -0.66], "O198": [-1.05, 1.55, -2.15], "O124": [1.08, -1.72, -2.0], "In35": [-0.64, 2.63, 1.07], "Ga2": [-0.86, -0.38, 3.08], "In22": [1.78, 2.5, -1.12], "O101": [-2.12, -2.76, -0.68], "O73": [0.74, 0.34, 3.48], "O231": [-2.47, -1.49, 2.27], "O135": [3.25, 0.23, 1.78], "O84": [-0.12, -2.31, 3.04], "O209": [0.51, 3.94, -0.2], "O81": [3.29, 2.6, 0.59], "In26": [1.85, -2.81, 2.6], "O133": [-2.2, 0.02, 4.48], "Zn47": [-3.39, 4.41, -0.24], "O137": [-2.32, -5.28, -1.08], "O103": [5.33, 2.58, -1.12]}, "end, those over 0.1 Å from the start": {"H246": [0.09, 0.73, -0.68], "O227": [0.77, 1.02, -0.06], "In31": [-1.41, -1.85, -1.26], "Zn53": [2.16, -0.32, 0.23], "O217": [-2.49, -0.07, -0.59], "O198": [-1.1, 1.63, -2.05], "O124": [0.85, -1.69, -1.81], "In35": [-1.25, 3.13, 1.08], "O225": [-1.73, 1.39, 2.25], "Ga2": [-0.88, -0.15, 3.19], "In22": [1.59, 2.71, -1.14], "Si141": [-2.54, 1.3, -1.44], "O92": [3.36, 0.3, -1.21], "Zn43": [1.29, -3.16, -0.62], "O101": [-1.51, -3.94, -1.9], "O73": [0.66, 0.6, 3.67], "O231": [-2.4, -1.15, 2.52], "O135": [3.17, 0.3, 1.81], "In39": [-1.4, -2.82, 1.39], "O84": [-0.05, -2.11, 3.09], "O209": [0.14, 3.95, -0.26], "O236": [0.12, -4.14, 0.59], "In26": [1.89, -2.65, 2.67], "Zn50": [4.62, 1.3, -0.07], "O133": [-2.35, 0.31, 4.79], "O69": [-2.93, 3.89, 2.47], "Zn54": [1.12, 5.48, 1.49], "Zn47": [-4.13, 3.78, -0.82], "Zn42": [-0.38, 5.67, -1.04], "O137": [-2.86, -5.92, -1.18], "Ga9": [3.95, 4.22, 0.14], "O103": [5.46, 2.52, -1.38]}}, "run_times": ["r²SCAN relaxation in our DFT code (245 atoms): 64 s on 16 vCPUs (AMD EPYC).", "r²SCAN single point with a search for lower states in our DFT code, 4 runs (245 atoms): 119 to 213 s each on 16 vCPUs (AMD EPYC, Intel Xeon).", "sketches of the reaction's routes from a model of springs, 2 runs: 6 to 7 s each on 2 vCPUs (AMD EPYC).", "searches for saddles and their ends with a learned potential, and not DFT, 2 runs (245 atoms): 56 to 64 s each on one shared H100.", "r²SCAN single point in our DFT code, 14 runs (245 atoms): 39 to 99 s each on 16 vCPUs (AMD EPYC, Intel Xeon).", "r²SCAN relaxation of a reaction's end in our DFT code, 24 runs (245 atoms): 100 to 420 s each on 16 vCPUs (AMD EPYC, Intel Xeon).", "r²SCAN elastic band in our DFT code, 3 runs (245 atoms): 1,119 to 2,601 s each on 16 vCPUs (Intel Xeon).", "HSE06 relaxation in our DFT code (245 atoms): 499 s on 16 vCPUs (AMD EPYC).", "HSE06 single point with a search for lower states in our DFT code, 4 runs (245 atoms): 36 to 42 s each on one H200.", "HSE06 relaxation of a reaction's end in our DFT code, 2 runs (245 atoms): 16 to 26 s each on one H200.", "HSE06 elastic band in our DFT code (245 atoms): 135 s on one H200.", "HISS single point with a search for lower states in our DFT code, 4 runs (245 atoms): 53 to 63 s each on one H200.", "r²SCAN displacements of hydrogen in our DFT code, 3 runs (245 atoms): 161 to 258 s each on 16 vCPUs (AMD EPYC, Intel Xeon).", "search of the reaction's routes with the learned potential PET-MAD (245 atoms): 879 s on 16 vCPUs (Intel Xeon)."]}